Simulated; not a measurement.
{"property": "migration barrier of a dopant or an impurity", "host": "TiO2", "host_structure": "anatase", "guest": "W", "defect": "interstitial W", "charge": 4, "unpaired_electrons": 0, "choice_of_charge": "A rough first look in r²SCAN tried the charges +6, +5, +4, +3 and +2, and set aside +2, for which it had no lowest form that held its carriers. This one was taken as the lowest of the rest over part of the gap. It needn't be the stable one at a given Fermi level.", "definition": "The highest point of the lowest path that was found on which the guest can travel without end in at least one direction, counted from the defect's lowest form (a form is a relaxed local minimum), at a fixed charge and spin. As for diffusion in equilibrium, the path needn't pass through that form, though a guest that starts there has to get out of it first. The guest may take a host atom's site while that atom stays beside it (within 3.3 Å for the lowest form, unless the path has a lower one, and about 4.7 Å on the way, or 0.3 Å more in the larger cell). It leaves out the energy to form the defect, and any trapping at others.", "method": "Plane-wave PAW DFT in our DFT code, on the host's r²SCAN lattice, with the supercell fixed and all atoms free. Forms were relaxed from many starts and joined by climbing-image elastic bands, in r²SCAN at 420 eV, in 96 sites with one mean-value k-point. The search then went on from its low forms and hops in 216 sites with one mean-value k-point. In all it took 296 relaxations and 251 bands in r²SCAN. r²SCAN's barrier is from single points on the deciding structures, at 520 eV with 2×2×2 k-points. HSE06's adds to each of those the change from r²SCAN to HSE06 in the 96-site cell, where both relaxed the forms and the bands. HSE06 had no search of its own. The barrier has no spin polarisation. Single points at 420 eV, with the searches' k-points, then tested the lowest form and the highest saddle against r²SCAN's triplet and, if that lay under 2.5 eV above, against a start with opposite spins. Warnings about magnetism can come from those. A charged cell has a uniform background, and no correction, which would nearly cancel in a barrier. There is no zero-point, thermal, spin–orbit or added dispersion term.", "known_errors": "Against measured barriers of interstitials, r²SCAN missed 13 in covalent semiconductors, mostly silicon, by 0.11 eV on average (at worst 0.75 too low); 5 of H, Li and He in TiO₂, SnO₂ and In₂O₃ by 0.42 eV on average (at worst 1.15 too low); and 10 loosely measured ones, most in nitrides, by 0.43 eV on average (at worst 1.15 too low). HSE06 did about as well. None was of a halogen or in HfO₂, ZrO₂ or Al₂O₃, and a measured barrier can include trapping or be along a harder direction. The search can miss a lower form or path. A second one, with other random starts and twice the effort, moved 3 of 97 barriers by over 0.1 eV. VASP, on the same structures, came within 0.02 eV of 18 r²SCAN barriers of closed-shell defects in hosts with a gap, on average, and 0.11 at worst.", "migration_barrier_eV": {"r2SCAN": 2.06, "HSE06": 2.15}, "r2SCAN_barrier_is_for_travel": "in all three dimensions", "directions": {"about": "These are r²SCAN's as relaxed, and those by extent count from form A. Directions and planes are in the conventional cell, and stand for their equivalents, which together may span more dimensions than one path does. All but the lowest had a lighter search, and so are upper bounds.", "r2SCAN_barriers_by_extent_of_travel_eV": {"in all three dimensions": 2.06}, "if_it_never_rests_on_a_host_site": {"r2SCAN_barrier_eV": 1.16, "from_a_form_whose_r2SCAN_energy_is_eV": 0.9, "which_is": "W between the sites. Nearest to the guest are 6 O at 1.91 to 2.02 Å."}}, "path": {"about": "Structures and energies here are r²SCAN's as relaxed, before the final single points, and energies count from form A. A letter stands for all of a form's copies by symmetry, and a hop may be taken either way. Up to five of the lowest forms are listed, with those on the path. Other atoms than those named may lie well off their sites.", "forms": {"A": {"r2SCAN_energy_eV": 0.0, "is": "W on a site of Ti, with a displaced Ti atom 2.6 Å from it. Nearest to the guest are 6 O at 1.89 to 2.17 Å."}, "B": {"r2SCAN_energy_eV": 0.37, "is": "W on a site of Ti, with a displaced Ti atom 2.7 Å from it. Nearest to the guest are 6 O at 1.89 to 2.04 Å."}, "C": {"r2SCAN_energy_eV": 0.38, "is": "W on a site of Ti, with a displaced Ti atom 2.7 Å from it. Nearest to the guest are 6 O at 1.91 to 2.04 Å."}, "D": {"r2SCAN_energy_eV": 0.9, "is": "W between the sites. Nearest to the guest are 6 O at 1.91 to 2.02 Å."}, "E": {"r2SCAN_energy_eV": 1.03, "is": "W between the sites. Nearest to the guest are 7 O at 1.91 to 2.19 Å."}}, "hops": [{"hop": 1, "between": ["E", "D"], "largest_moves": "W by 1.0 Å, O by 0.9 Å and O by 0.9 Å", "r2SCAN_energies_along_it_eV": [1.03, 1.21, 1.58, 1.43, 1.37, 0.9]}, {"hop": 2, "between": ["E", "E"], "largest_moves": "W by 1.2 Å", "r2SCAN_energies_along_it_eV": [1.03, 1.55, 2.02, 2.06, 2.02, 1.71, 1.03], "is_the_highest": true}], "a_sequence_of_hops_that_repeats": [1, 2, 1], "at_the_highest_saddle": "Nearest to the guest are 6 O at 1.95 to 2.04 Å.", "r2SCAN_top_of_the_lowest_path_found_that_passes_through_A_as_relaxed_eV": 3.29}, "other_spins_with_energies_over_this_lowest_form": [{"unpaired_electrons": 2, "lowest_form_eV": {"r2SCAN_in_the_smaller_cell": 0.29}, "top_of_its_path_eV": {"r2SCAN_in_the_smaller_cell": 2.05}}], "r2SCAN_as_relaxed_by_sites_in_the_supercell_eV": {"96": 1.97, "216": 2.06, "96, for the larger cell's form and saddle": 1.97}, "structures": {"about": "The cells are the host's r²SCAN ones. The atoms are those within 4.5 Å of the guest, in Å from it, as r²SCAN relaxed them. The saddle needn't lie beside the lowest form.", "space_group": "I4_1/amd (141)", "conventional_cell_ang": [[3.778, 0.0, 0.0], [0.0, 3.778, 0.0], [0.0, 0.0, 9.583]], "supercell_ang": [[0.0, 11.334, -9.583], [-11.334, 0.0, -9.583], [-11.334, 0.0, 9.583]], "lowest_form": ["W 0.00 0.00 0.00", "O -0.02 1.83 0.46", "O -0.02 -1.83 0.46", "O -0.08 0.00 -1.91", "O 1.91 0.00 -0.39", "O -1.98 0.00 -0.15", "O 0.11 0.00 2.17", "Ti -1.83 0.00 1.83", "Ti 1.96 0.00 -2.41", "Ti -1.99 0.00 -2.49", "Ti 0.16 2.02 2.53", "Ti 0.16 -2.03 2.53", "O -1.90 1.68 2.70", "O -1.90 -1.68 2.70", "Ti 3.81 0.00 0.06", "O 1.82 1.88 -2.76", "O 1.82 -1.89 -2.76", "Ti -0.03 3.85 0.02", "Ti -0.04 -3.85 0.01", "O -1.92 1.89 -2.76", "O -1.91 -1.90 -2.76", "O 1.94 1.94 2.84", "O 1.94 -1.95 2.84", "Ti -3.96 0.00 -0.02", "O 1.85 3.74 -0.36", "O 1.85 -3.75 -0.36", "O -1.92 3.73 -0.36", "O -1.92 -3.74 -0.36", "O 3.78 1.88 0.45", "O 3.78 -1.89 0.45", "O 3.77 0.00 -1.98", "O -0.03 3.80 -1.94", "O -0.03 -3.80 -1.94", "O -3.81 0.00 -1.95", "O 3.78 0.00 2.02", "O -0.03 3.79 2.02", "O -0.03 -3.80 2.02", "O -3.87 1.89 0.45", "O -3.87 -1.89 0.45", "O -3.82 0.00 2.06"], "highest_saddle": ["W 0.00 0.00 0.00", "O -1.50 -0.96 -0.79", "O 1.50 0.96 0.79", "O -0.05 -1.13 1.59", "O 0.05 1.13 -1.59", "O 1.62 -0.87 -0.88", "O -1.62 0.87 0.88", "Ti -1.98 1.09 -1.31", "Ti 1.98 -1.09 1.31", "Ti -2.12 -1.10 1.42", "Ti 2.12 1.10 -1.42", "O 0.02 -2.94 -1.61", "O -0.02 2.94 1.61", "O -1.96 2.84 -0.76", "O 1.97 -2.84 0.76", "O -2.04 -2.85 0.79", "O 2.05 2.85 -0.79", "Ti -1.88 -2.94 -1.22", "Ti 1.88 2.94 1.22", "Ti -1.91 2.92 1.25", "Ti 1.91 -2.92 -1.25", "O -1.87 0.97 -3.20", "O 1.87 -0.97 3.20", "Ti 0.00 0.97 -3.72", "Ti 0.00 -0.97 3.72", "O 1.94 1.03 -3.25", "O -1.94 -1.03 3.25", "O 0.03 -0.93 -3.97", "O -0.03 0.93 3.97", "O -3.80 0.84 -1.60", "O 3.80 -0.84 1.60", "O 3.87 0.84 -1.61", "O -3.87 -0.84 1.61"]}, "warnings_in_any_run_including_those_set_aside": {"cutoff_below_recommended": "The cutoff of 420 eV is below the recommended 500 eV.", "changed_orbitals": "An atom's p, d or f electrons moved to other orbitals or atoms between two SCF runs.", "neb_electronic_states": "The barrier may be based on energies from two different electronic states.", "neb_end_point": "The last end point has a residual force of 0.0505 eV/Å, so the barrier from this end point is underestimated.", "changed_spin": "The magnetic moment of an atom or the cell changed by 0.1 Bohr magnetons between two SCF runs.", "lost_moment": "An atom or the cell lost its initial magnetic moment."}, "run_times": ["a first look at one charge, with several r²SCAN relaxations side by side, in our DFT code (97 atoms): 576 s on 16 vCPUs (AMD EPYC).", "a stretch of the search, which is many r²SCAN relaxations and elastic bands, in our DFT code, 14 runs (97 to 217 atoms): 3,432 to 7,869 s each on 16 vCPUs (AMD EPYC, Intel Xeon).", "r²SCAN single point, in our DFT code, 6 runs (97 atoms): 16 to 36 s each on 16 vCPUs (AMD EPYC, Intel Xeon).", "r²SCAN single point, at the higher cutoff and on the finer mesh, in our DFT code, 2 runs (217 atoms): 197 to 216 s each on 16 vCPUs (AMD EPYC).", "relaxations in r²SCAN and then in HSE06, in our DFT code (97 atoms): 101 s on 16 vCPUs (AMD EPYC).", "elastic bands in r²SCAN and then in HSE06, with their ends' relaxations, in our DFT code (97 atoms): 892 s on 16 vCPUs (AMD EPYC).", "HSE06 single point, in our DFT code (97 atoms): 86 s on 16 vCPUs (AMD EPYC).", "r²SCAN single points that test a closed shell against spin-polarised states, in our DFT code (217 atoms): 737 s on 16 vCPUs (AMD EPYC).", "r²SCAN and HSE06 single points that test a closed shell against spin-polarised states, in our DFT code, 2 runs (97 atoms): 399 to 660 s each on 16 vCPUs (AMD EPYC)."]}